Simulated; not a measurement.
{"formula": "GaRh5S8", "space_group": "F-43m", "property": "optical response and colour of a metal", "method": {"name": "r²SCAN", "program": "dft", "known_error": "In our tests on 21 metals, its reflectance near 633 nm missed the measured one by 4 percentage points in the median, but by 19 to 28 in copper, TiN and AuAl₂, and in an earlier test by 38 in VN."}, "notes": ["The spectrum is that of independent particles, without local fields or spin–orbit coupling. The free electrons' damping isn't calculated, but taken as 0.1 eV. The transitions between bands are smeared by 0.1 eV, and their lifetimes, which would smooth peaks and dips, are left out.", "A reflectance is a flat surface's at normal incidence, and the colour is that of its mirror reflection in daylight. They and ε are means over polarisations. The film is free-standing and has that mean ε, and the sunlight is AM1.5G. The sphere is far smaller than the wavelength, and a value for a range is a mean over photon energy.", "These are the figures of the magnetic order that is given, and can change much with that order. The plasma energy and colour can be far off if the moments are false. Its magnetic order, with its orbitals, has less symmetry than the structure, and so adds to any difference between polarisations. Domains, or warmth, would average that part out.", "The lowest plasmon is taken as the first energy at which ε₁ rises through zero with an ε₂ under 2, or under 5 if that zero is sharp. The strongest peak of energy loss can lie far higher. Over 8 eV ε₁ often grazes zero, so the plasmon can be many eV wide, and another zero could have counted. Its energy hasn't been tested against measurement.", "The remaining notes are on the crystal's structure and ground state.", "r²SCAN can give a metal moments that are too large, or that the real one lacks, and can choose the wrong order."], "caution": "The crystal's structure or ground state is in some doubt; see the notes after the results.", "structure": {"cell": {"a": 9.908}, "sites": [["Ga", "4a", 0, 0, 0], ["Rh", "4c", 0.25, 0.25, 0.25], ["Rh", "16e", 0.6225, 0.6225, 0.6225], ["S", "16e", 0.3854, 0.3854, 0.3854], ["S", "16e", 0.8644, 0.8644, 0.8644]], "relaxed_in": "r²SCAN", "starting_structure": "a calculated one from the Alexandria database"}, "values": {"unscreened_plasma_energy_of_free_electrons_eV": 0.96, "lowest_plasmon_eV": 21.27, "interband_onset_eV": null, "reflectance_percent": {"450 nm": 41, "550 nm": 41, "633 nm": 46, "650 nm": 46}, "permittivity_at_633_nm": {"ε1": 8.4, "ε2": 17}, "interband_ε2": {"0.5 eV": 9.1, "0.75 eV": 10, "1 eV": 9.6, "1.25 eV": 16, "1.5 eV": 17, "2 eV": 17, "3 eV": 9.0, "5 eV": 7.0}, "colour_CIELAB": {"L*": 72, "a*": 2, "b*": 3, "C*": 4}, "sunlight_absorbed_by_an_opaque_piece_percent": 56, "daylight_through_a_10_nm_film_percent": 30, "width_of_hyperbolic_range_eV": null, "absorption_of_a_small_sphere_in_water_um2_per_um3": {"400 to 700 nm": 14, "700 to 1350 nm": 3.5}, "mean_interband_ε2_from_800_to_2500_nm": 12}, "ground_state": {"method": "r²SCAN", "program": "dft", "energy_above_hull_meV_per_atom": 51, "magnetic_order": "ferromagnetic"}, "notes_on_the_results": {"notes": ["The mean ε₁ first rises through zero at 0.30 eV, but with an ε₂ of 23 that is too damped to count as a plasmon. The lowest zero that is sharp, or has little loss, is the plasmon at 21.27 eV.", "Up to 8 eV, the mean ε₂ of the transitions between bands has a local peak of 19 at 1.4 eV. It is already over 1 at 0.3 eV, the lowest energy that is looked at, so no onset is given. A clear window, in which it stays under 1 just above the plasmon, is looked for only where the plasmon lies under 5 eV.", "The absorption of a small sphere of it in water has no strong, clear peak between 0.5 and 5 eV, but rises to 50 μm² per μm³ by 5 eV. The sphere's plasmon needs ε₁ near −3.5 and a small ε₂.", "From 6.89 eV to 7.03 eV, ε₁ is negative for one polarisation and positive for another, and that is the widest of several such stretches. But to count as hyperbolic it has to be larger in size than ε₂ in both, and no such range is 0.05 eV wide. Within that stretch it comes nearest at 6.96 eV, where ε is −0.12 + 5.0i at 45° from c and 0.14 + 4.9i along a.", "The order of its spins splits polarisations that the structure makes alike, so its contrast between polarisations and any hyperbolic range may owe something to that order, and aren't given as values.", "The remaining notes are on the crystal's structure and ground state.", "A distortion to a lower symmetry strains the crystal by up to 1.2% and shifts atoms by up to 0.04 Å, which is averaged out in the structure that is given.", "The ground state leaves out spin–orbit coupling, which is strong on Rh, and can change or remove the moments, and with them the order and any gap."]}, "run_times": {"this_property": ["r²SCAN single point with independent-particle optics (14 atoms, 7×7×7 k-mesh, 171 bands, k·p interpolation between the k-points, spin-polarised): 1.8 min on 16 vCPUs (Intel Xeon)."]}}